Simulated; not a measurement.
{"formula": "ScZr2Pd2", "space_group": "P4/mbm", "property": "optical response and colour of a metal", "method": {"name": "r²SCAN", "program": "dft", "known_error": "In our tests on 21 metals, its reflectance near 633 nm missed the measured one by 4 percentage points in the median, but by 19 to 28 in copper, TiN and AuAl₂, and in an earlier test by 38 in VN."}, "notes": ["The spectrum is that of independent particles, without local fields or spin–orbit coupling. The free electrons' damping isn't calculated, but taken as 0.1 eV. The transitions between bands are smeared by 0.1 eV, and their lifetimes, which would smooth peaks and dips, are left out.", "A reflectance is a flat surface's at normal incidence, and the colour is that of its mirror reflection in daylight. They and ε are means over polarisations. The film is free-standing and has that mean ε, and the sunlight is AM1.5G. The sphere is far smaller than the wavelength, and a value for a range is a mean over photon energy. The dip is the lowest clear local minimum from 390 to 750 nm, and its place is only rough.", "The lowest plasmon is taken as the first energy at which ε₁ rises through zero with an ε₂ under 2, or under 5 if that zero is sharp. The strongest peak of energy loss can lie far higher. Over 8 eV ε₁ often grazes zero, so the plasmon can be many eV wide, and another zero could have counted. Its energy hasn't been tested against measurement."], "values": {"unscreened_plasma_energy_of_free_electrons_eV": 2.68, "least_unscreened_plasma_energy_over_polarisations_eV": 2.53, "polarisation_of_plasmon_and_onset": "none, as they are those of the mean ε", "lowest_plasmon_eV": 11.97, "interband_onset_eV": null, "reflectance_percent": {"450 nm": 42, "550 nm": 56, "633 nm": 61, "650 nm": 61}, "permittivity_at_633_nm": {"ε1": -6.5, "ε2": 20}, "dip_in_reflectance": {"wavelength_nm": 420, "reflectance_percent": 39}, "interband_ε2": {"0.5 eV": 75, "0.75 eV": 53, "1 eV": 52, "1.25 eV": 45, "1.5 eV": 27, "2 eV": 19, "3 eV": 10, "5 eV": 8.0}, "plasmonic_quality_−ε1/ε2_at_633_nm": 0.33, "colour_CIELAB": {"L*": 80, "a*": 0, "b*": 14, "C*": 14}, "sunlight_absorbed_by_an_opaque_piece_percent": 40, "daylight_through_a_10_nm_film_percent": 30, "width_of_hyperbolic_range_eV": 0.0, "absorption_of_a_small_sphere_in_water_um2_per_um3": {"400 to 700 nm": 20, "700 to 1350 nm": 4.2}, "mean_interband_ε2_from_800_to_2500_nm": 50}, "structure": {"cell": {"a": 7.661, "c": 3.378}, "sites": [["Sc", "2a", 0, 0, 0], ["Zr", "4h", 0.1705, 0.6705, 0.5], ["Pd", "4g", 0.3719, 0.8719, 0]], "relaxed_in": "r²SCAN", "starting_structure": "a calculated one from the Alexandria database"}, "ground_state": {"method": "r²SCAN", "program": "dft", "energy_above_hull_meV_per_atom": 87, "magnetic_order": "none"}, "notes_on_the_results": {"notes": ["The free electrons' plasma energy is 2.68 eV (2.8 across c and 2.5 along c). The mean ε₁ first rises through zero at 0.37 eV, but with an ε₂ of 101 that is too damped to count as a plasmon. The lowest zero that is sharp, or has little loss, is the plasmon at 11.97 eV.", "Up to 8 eV, the mean ε₂ of the transitions between bands has a local peak of 13 at 3.8 eV. It is already over 1 at 0.3 eV, the lowest energy that is looked at, so no onset is given. A clear window, in which it stays under 1 just above the plasmon, is looked for only where the plasmon lies under 5 eV.", "At 633 nm, depending on the polarisation, it reflects 59% across c and 64% along c, a contrast of 5 points.", "The absorption of a small sphere of it in water has no strong, clear peak between 0.5 and 5 eV, but rises to 68 μm² per μm³ by 5 eV. The sphere's plasmon needs ε₁ near −3.5 and a small ε₂.", "From 3.42 eV to 3.95 eV, ε₁ is negative for one polarisation and positive for another, and that is the widest of several such stretches. But to count as hyperbolic it has to be larger in size than ε₂ in both, and no such range is 0.05 eV wide. Within that stretch it comes nearest at 3.75 eV, where ε is 1.9 + 13i across c and −2.0 + 14i along c."]}, "run_times": {"this_property": ["r²SCAN single point with independent-particle optics (10 atoms, 288 k-points, 144-point k-mesh for the optics, 180 bands, k·p interpolation between the k-points): 2.5 min on 4 vCPUs (Intel Xeon)."]}}